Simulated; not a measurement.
{"material": "amorphous SiO₂/largely crystalline HfO₂ with an oxide layer of 75% Yb and 25% Mg", "family": "dipole layers between amorphous silica and largely crystalline hafnia", "design": {"dopant": "Mg", "codopant": "Yb", "share": 75}, "added_cations_1e14_per_cm2": {"Mg": 1.81, "Yb": 5.44}, "method": "Learned potentials made this structure. NEP89 quenched the two films, and PET-MAD relaxed them, and then, with every mass set to 25 u, melted the middle of the stack at 5000 K, held it at 3200 K for 4.5 ps, cooled it to 1400 K in 9 ps and then to 100 K, and relaxed it. r²SCAN in VASP at 420 eV (PAW, Γ point, dipole correction) then relaxed it for up to 12 steps, towards 0.12 eV/Å. Atoms tagged 0 stayed where the potentials put them, and those tagged 2 moved as one body. A threshold shift is the vacuum step of a blank, which is the same stack with a layer of HfO₂, less this stack's. The learned potential is poor for open 4f shells, so it melted Lu in place of Yb, and only the DFT relaxation tells the two apart. There Yb is trivalent, with its 4f electrons held in the core, so their levels are left out of the gap. Our DFT code has no PAW file of Eu, Gd or Yb with 4f in the core, so VASP calculated these cells. The undoped ones are our DFT code's.", "check_against_measurements": "This method missed its check: for six elements, differences between mean shifts were 0.32 V off, where 0.25 was allowed and predicting no change gives 0.44. That supports a large change's direction, and not its size. The other quantities are unchecked. No measured shift was compared for Yb.", "limits": "There is no silicon channel, gate metal or fixed charge, and the layer was put at the interface by hand. The potentials have no explicit long-range electrostatics. PET-MAD's energies favour large dipoles more than r²SCAN's do, so it probably exaggerates differences between layers. The slab's free faces can set its gap. The melt's height is fixed by an assumed volume for each oxide, which the added thickness mostly repeats.", "note": "This is one small glass. Its step scatters from glass to glass by 0.6 to 1.2 V, depending on the layer, so only the mean of many is a prediction. A state's shares are of its weight inside VASP's PAW spheres, and another division would give other shares.", "zero_of_the_shifts": "The blank only adds HfO₂ to HfO₂, which should shift nothing, yet its vacuum step lies 0.26 ± 0.05 V from that of the stack with no layer, for an unknown cause. So the zero of these shifts is unsure by about that much, and those from the blank were mostly more negative than the measured ones.", "threshold_shift_of_all_cells_V": {"mean": -0.277, "standard_error": 0.067, "cells": 126, "mean_from_the_stack_with_no_layer": -0.003}, "r2SCAN": {"vacuum_step_hafnia_less_silica_eV": -2.742, "slab_gap_eV": 2.866, "highest_filled_state_shares": {"O": 0.98, "Si": 0.01, "Hf": 0.0, "Yb": 0.0, "Mg": 0.0}, "lowest_empty_state_shares": {"O": 0.18, "Si": 0.01, "Hf": 0.72, "Yb": 0.09, "Mg": 0.0}, "threshold_shift_V": 1.373, "largest_force_left_eV_per_angstrom": 0.274, "dopants": {"Mg": {"effective_coordination_number": 4.91, "oxygen_bond_angstrom": 2.022, "share_of_its_oxygens_on_Si": 0.62, "share_of_its_oxygens_on_Hf": 0.38}, "Yb": {"effective_coordination_number": 4.99, "oxygen_bond_angstrom": 2.207, "share_of_its_oxygens_on_Si": 0.52, "share_of_its_oxygens_on_Hf": 0.7}}, "Si_O_Si_bridges": 40, "oxygens_on_one_Si": 17, "O_O_bonds": 0}, "structure_from_the_learned_potentials": {"cell_angstrom": [10.5, 10.5, 29.0], "elements": "O O Si O O O O Si Si O O Si O O O Si O O Si Si Si O O Si O O O Si O O Si Si O O O O O Si Si O O O Si Si O O Si O O Si O O O O O O O O O Si O Si Si O O O O Si Si O O Si Hf O O O Hf Hf O O O Hf O Hf O Hf Hf O O Hf Hf O O O O Hf O O O O Hf Hf O Hf Hf O O O O O O O O O Hf Hf Hf Hf O O O O O Hf O O Hf O O O O Hf O O O Hf Hf O O O Hf O O O Yb O Yb Yb O Yb O O O O Yb O O Yb Mg Mg O O O", "tags": "1000101110101100011011011111001100111011010100010001010111100101000010001122121211112122222221222112121221121122111212221221111111121222112212211111111111111111111", "positions_angstrom": [[7.47, 1.723, 10.349], [0.514, 7.755, 8.196], [7.578, 5.099, 6.234], [5.448, 2.96, 7.588], [1.778, 8.273, 11.433], [6.96, 9.418, 6.017], [6.676, 3.808, 14.162], [8.17, 4.404, 13.512], [2.745, 0.482, 9.743], [1.35, 4.02, 5.65], [6.688, 4.849, 16.974], [0.034, 3.964, 6.634], [1.397, 1.393, 10.171], [5.921, 7.554, 15.449], [3.249, 5.728, 5.88], [6.077, 6.374, 8.488], [7.47, 6.648, 5.661], [10.001, 6.036, 10.081], [0.462, 2.076, 11.324], [3.808, 7.034, 6.644], [4.682, 3.717, 11.509], [5.545, 2.405, 12.015], [5.039, 7.69, 5.816], [7.174, 2.092, 11.861], [0.011, 3.591, 10.933], [7.192, 0.984, 13.077], [3.302, 3.56, 12.238], [5.419, 6.474, 11.541], [6.71, 7.757, 7.921], [0.316, 5.029, 7.826], [7.915, 0.42, 9.462], [1.664, 8.87, 12.968], [4.504, 6.445, 8.018], [2.979, 3.756, 7.721], [7.335, 2.16, 16.27], [3.487, 0.081, 11.073], [1.169, 2.068, 15.501], [4.164, 3.02, 8.545], [10.328, 5.141, 11.418], [0.094, 9.249, 13.136], [4.05, 3.232, 5.397], [2.017, 6.266, 9.598], [5.555, 2.891, 5.982], [6.33, 3.178, 17.042], [9.461, 0.794, 8.828], [3.743, 1.508, 8.954], [9.966, 0.881, 7.299], [8.013, 9.668, 10.445], [0.534, 10.145, 6.986], [2.902, 4.169, 6.13], [2.411, 9.718, 8.726], [3.84, 6.723, 11.43], [6.595, 4.036, 5.47], [6.152, 6.476, 10.107], [0.008, 2.388, 7.022], [8.072, 3.356, 12.24], [6.143, 7.325, 12.736], [5.541, 4.963, 12.119], [2.328, 7.725, 13.861], [0.559, 6.25, 8.837], [9.084, 4.483, 6.069], [6.977, 7.504, 14.154], [1.488, 8.949, 7.64], [4.59, 3.833, 9.9], [8.576, 0.774, 6.489], [6.12, 1.372, 5.807], [6.996, 5.216, 7.77], [7.029, 0.372, 6.743], [2.249, 6.747, 11.143], [2.605, 8.134, 6.754], [6.599, 0.377, 8.368], [6.583, 7.89, 6.297], [4.227, 3.566, 19.469], [6.176, 10.372, 18.779], [6.555, 5.288, 23.594], [1.636, 0.04, 21.788], [1.677, 4.97, 18.106], [2.747, 8.787, 22.07], [7.794, 9.537, 17.02], [9.413, 3.538, 21.59], [5.904, 2.89, 18.563], [6.808, 6.192, 18.488], [7.704, 6.0, 14.48], [9.137, 3.65, 19.448], [4.112, 1.79, 23.559], [9.301, 5.599, 16.08], [0.16, 0.036, 23.176], [4.166, 0.04, 21.594], [9.361, 1.789, 23.55], [2.75, 1.789, 22.079], [7.997, 5.287, 22.067], [9.36, 5.292, 23.546], [6.556, 8.783, 23.595], [9.647, 0.916, 17.592], [1.304, 1.788, 23.603], [5.411, 0.034, 23.179], [4.163, 3.537, 21.595], [5.447, 7.672, 18.226], [7.962, 8.715, 14.11], [6.882, 3.535, 21.788], [4.276, 10.499, 19.4], [5.41, 7.035, 23.173], [9.201, 3.924, 14.765], [5.411, 3.536, 23.18], [7.998, 1.787, 22.072], [0.153, 5.078, 19.381], [2.841, 5.247, 19.952], [1.633, 3.538, 21.789], [3.222, 8.826, 19.931], [10.091, 7.406, 15.672], [9.41, 7.036, 21.583], [6.883, 0.036, 21.785], [5.264, 5.41, 19.467], [3.284, 5.303, 15.048], [9.646, 2.153, 16.072], [0.158, 3.537, 23.178], [9.855, 9.377, 16.26], [2.747, 5.289, 22.073], [1.302, 5.29, 23.597], [9.414, 0.041, 21.588], [7.979, 5.217, 19.897], [4.161, 7.035, 21.589], [6.555, 1.784, 23.599], [5.834, 9.336, 16.828], [8.349, 1.811, 19.849], [3.901, 10.108, 17.476], [8.362, 10.369, 18.878], [8.079, 8.606, 19.937], [2.562, 6.761, 17.849], [10.024, 9.044, 18.313], [9.492, 0.487, 14.975], [0.158, 7.037, 23.17], [8.624, 6.582, 17.726], [1.63, 7.038, 21.778], [4.113, 8.785, 23.545], [7.997, 8.786, 22.065], [5.84, 1.859, 14.517], [5.345, 0.093, 15.376], [6.881, 7.037, 21.778], [1.304, 8.784, 23.595], [3.867, 6.991, 19.401], [9.362, 8.788, 23.54], [4.111, 5.29, 23.55], [2.961, 3.54, 17.959], [5.344, 5.235, 15.114], [1.354, 9.404, 16.077], [2.321, 3.602, 14.166], [1.812, 7.178, 15.713], [5.058, 3.18, 16.043], [2.849, 0.423, 15.654], [1.323, 2.204, 12.731], [0.773, 5.224, 16.315], [3.818, 1.941, 14.25], [9.296, 3.771, 17.461], [8.656, 9.841, 12.419], [1.289, 5.69, 12.01], [3.406, 1.727, 19.896], [9.742, 7.32, 19.434], [0.451, 0.704, 13.664], [3.175, 1.299, 12.466], [9.813, 1.087, 11.906], [2.324, 10.298, 13.563], [9.238, 5.386, 12.605]]}, "structure_after_r2SCAN": {"cell_angstrom": [10.5, 10.5, 29.0], "elements": "O O Si O O O O Si Si O O Si O O O Si O O Si Si Si O O Si O O O Si O O Si Si O O O O O Si Si O O O Si Si O O Si O O Si O O O O O O O O O Si O Si Si O O O O Si Si O O Si Hf O O O Hf Hf O O O Hf O Hf O Hf Hf O O Hf Hf O O O O Hf O O O O Hf Hf O Hf Hf O O O O O O O O O Hf Hf Hf Hf O O O O O Hf O O Hf O O O O Hf O O O Hf Hf O O O Hf O O O Yb O Yb Yb O Yb O O O O Yb O O Yb Mg Mg O O O", "tags": "1000101110101100011011011111001100111011010100010001010111100101000010001122121211112122222221222112121221121122111212221221111111121222112212211111111111111111111", "positions_angstrom": [[7.44, 1.679, 10.277], [0.514, 7.755, 8.196], [7.578, 5.099, 6.234], [5.448, 2.96, 7.588], [1.766, 8.185, 11.454], [6.96, 9.418, 6.017], [6.71, 3.575, 14.061], [8.193, 4.209, 13.397], [2.793, 0.446, 9.728], [1.35, 4.02, 5.65], [6.989, 4.644, 16.845], [0.034, 3.964, 6.634], [1.441, 1.334, 10.128], [5.963, 7.308, 15.259], [3.249, 5.728, 5.88], [6.077, 6.374, 8.488], [7.47, 6.648, 5.661], [10.028, 5.981, 10.093], [0.533, 1.984, 11.295], [3.808, 7.034, 6.644], [4.658, 3.699, 11.548], [5.486, 2.333, 11.961], [5.039, 7.69, 5.816], [7.104, 2.015, 11.772], [0.072, 3.492, 10.911], [7.17, 0.882, 12.965], [3.36, 3.576, 12.426], [5.46, 6.439, 11.508], [6.71, 7.757, 7.921], [0.316, 5.029, 7.826], [7.928, 0.377, 9.438], [1.695, 8.673, 13.014], [4.504, 6.445, 8.018], [2.979, 3.756, 7.721], [7.393, 1.91, 16.052], [3.547, 0.009, 11.041], [1.126, 1.677, 15.389], [4.164, 3.02, 8.545], [10.399, 5.041, 11.386], [0.114, 8.999, 13.302], [4.05, 3.232, 5.397], [2.04, 6.254, 9.554], [5.555, 2.891, 5.982], [6.536, 3.019, 16.898], [9.461, 0.794, 8.828], [3.743, 1.508, 8.954], [9.966, 0.881, 7.299], [8.042, 9.65, 10.46], [0.534, 10.145, 6.986], [2.902, 4.169, 6.13], [2.411, 9.718, 8.726], [3.886, 6.711, 11.389], [6.595, 4.036, 5.47], [6.198, 6.401, 10.093], [0.008, 2.388, 7.022], [8.03, 3.286, 12.063], [6.295, 7.324, 12.606], [5.552, 4.946, 12.157], [2.447, 7.546, 13.864], [0.559, 6.25, 8.837], [9.084, 4.483, 6.069], [7.089, 7.286, 14.035], [1.488, 8.949, 7.64], [4.51, 3.83, 9.943], [8.576, 0.774, 6.489], [6.12, 1.372, 5.807], [6.996, 5.216, 7.77], [7.029, 0.372, 6.743], [2.29, 6.684, 11.102], [2.605, 8.134, 6.754], [6.599, 0.377, 8.368], [6.583, 7.89, 6.297], [4.397, 3.028, 19.196], [6.266, 9.866, 18.562], [6.72, 4.641, 23.324], [1.801, -0.607, 21.518], [1.774, 4.374, 17.868], [2.912, 8.14, 21.8], [7.886, 8.982, 16.804], [9.578, 2.892, 21.32], [6.163, 2.526, 18.387], [7.075, 6.007, 18.605], [7.715, 5.75, 14.336], [9.23, 3.051, 19.218], [4.277, 1.143, 23.288], [9.305, 5.185, 15.974], [0.325, -0.61, 22.905], [4.331, -0.606, 21.324], [9.526, 1.143, 23.28], [2.915, 1.143, 21.809], [8.162, 4.641, 21.796], [9.524, 4.646, 23.276], [6.721, 8.136, 23.325], [9.566, 0.438, 17.276], [1.468, 1.141, 23.332], [5.576, -0.612, 22.909], [4.328, 2.89, 21.325], [5.507, 7.241, 18.04], [8.153, 8.449, 14.136], [7.047, 2.889, 21.517], [4.376, 9.9, 19.166], [5.575, 6.388, 22.903], [9.211, 3.597, 14.604], [5.576, 2.889, 22.91], [8.163, 1.14, 21.802], [0.32, 4.369, 19.18], [3.022, 4.619, 19.694], [1.798, 2.891, 21.519], [3.313, 8.223, 19.719], [10.128, 6.958, 15.528], [9.575, 6.39, 21.313], [7.048, -0.61, 21.515], [5.425, 4.946, 19.149], [3.325, 5.101, 15.16], [9.588, 1.788, 15.86], [0.323, 2.891, 22.908], [9.781, 8.983, 15.758], [2.912, 4.643, 21.802], [1.467, 4.644, 23.326], [9.579, -0.605, 21.318], [8.092, 4.576, 19.71], [4.326, 6.388, 21.318], [6.72, 1.137, 23.329], [5.896, 8.958, 16.611], [8.51, 1.181, 19.648], [3.945, 9.591, 17.251], [8.512, 9.8, 18.6], [8.11, 7.804, 19.614], [2.428, 6.289, 17.797], [10.109, 8.621, 18.141], [9.385, 0.232, 14.644], [0.323, 6.39, 22.9], [8.876, 6.092, 17.705], [1.794, 6.391, 21.508], [4.278, 8.139, 23.275], [8.162, 8.14, 21.794], [5.866, 1.659, 14.479], [5.532, -0.151, 15.283], [7.046, 6.39, 21.507], [1.469, 8.138, 23.325], [3.968, 6.419, 19.127], [9.527, 8.142, 23.27], [4.276, 4.644, 23.28], [3.072, 2.945, 17.723], [5.415, 5.013, 15.007], [1.27, 9.1, 15.908], [2.341, 3.36, 14.28], [1.828, 6.805, 15.635], [5.185, 3.064, 15.996], [2.796, 0.088, 15.598], [1.422, 2.087, 12.693], [0.812, 4.738, 16.119], [3.831, 1.709, 14.315], [9.347, 3.315, 17.266], [8.695, 9.783, 12.422], [1.357, 5.602, 11.952], [3.59, 1.151, 19.642], [10.099, 6.864, 19.198], [0.54, 0.566, 13.58], [3.259, 1.161, 12.472], [9.922, 0.94, 11.873], [2.349, 10.125, 13.511], [9.33, 5.213, 12.596]]}, "run_times": ["melt and quench of 2 cells with the learned potential PET-MAD, 64 runs (163 atoms): 2,110 to 5,695 s each on 4 vCPUs (AMD EPYC, Intel Xeon).", "r²SCAN relaxation in VASP, 128 runs (163 atoms): 940 to 15,876 s each on 16 vCPUs (AMD EPYC, Intel Xeon).", "HSE06 single point in VASP, 4 runs (163 atoms): 1,570 to 2,206 s each on 16 vCPUs (AMD EPYC)."]}